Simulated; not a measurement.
{"material": "amorphous SiO₂/largely crystalline HfO₂ with an oxide layer of 50% Bi and 50% Ge", "family": "dipole layers between amorphous silica and largely crystalline hafnia", "design": {"dopant": "Ge", "codopant": "Bi", "share": 50}, "added_cations_1e14_per_cm2": {"Bi": 3.63, "Ge": 3.63}, "method": "Learned potentials made this structure. NEP89 quenched the two films, and PET-MAD relaxed them, and then, with every mass set to 25 u, melted the middle of the stack at 5000 K, held it at 3200 K for 4.5 ps, cooled it to 1400 K in 9 ps and then to 100 K, and relaxed it. r²SCAN at 500 eV (PAW, Γ point, dipole correction) then relaxed it for up to 12 steps, towards 0.12 eV/Å. Atoms tagged 0 stayed where the potentials put them, and those tagged 2 moved as one body. The undoped stacks' and crystalline oxides' values were calculated beforehand in the DFT code, with the same PAW files. A threshold shift is the vacuum step of a blank, which is the same stack with a layer of HfO₂, less this stack's.", "check_against_measurements": "This method missed its check: for six elements, differences between mean shifts were 0.32 V off, where 0.25 was allowed and predicting no change gives 0.44. That supports a large change's direction, and not its size. The other quantities are unchecked. No measured shift was compared for Bi. No measured shift was compared for Ge.", "limits": "There is no silicon channel, gate metal or fixed charge, and the layer was put at the interface by hand. The potentials have no explicit long-range electrostatics. PET-MAD's energies favour large dipoles more than r²SCAN's do, so it probably exaggerates differences between layers. The slab's free faces can set its gap. The melt's height is fixed by an assumed volume for each oxide, which the added thickness mostly repeats.", "note": "This is one small glass. Its step scatters from glass to glass by 0.6 to 1.2 V, depending on the layer, so only the mean of many is a prediction. A state's shares are as the DFT code divides it among the atoms, and another division would give other shares.", "zero_of_the_shifts": "The blank only adds HfO₂ to HfO₂, which should shift nothing, yet its vacuum step lies 0.26 ± 0.05 V from that of the stack with no layer, for an unknown cause. So the zero of these shifts is unsure by about that much, and those from the blank were mostly more negative than the measured ones.", "threshold_shift_of_all_cells_V": {"mean": -0.493, "standard_error": 0.067, "cells": 128, "mean_from_the_stack_with_no_layer": -0.228}, "r2SCAN": {"vacuum_step_hafnia_less_silica_eV": -1.19, "slab_gap_eV": 3.516, "highest_filled_state_shares": {"O": 0.95, "Si": 0.0, "Hf": 0.05, "Ge": 0.0, "Bi": 0.0}, "lowest_empty_state_shares": {"O": 0.44, "Si": 0.01, "Hf": 0.02, "Ge": 0.01, "Bi": 0.51}, "threshold_shift_V": -0.487, "largest_force_left_eV_per_angstrom": 0.09, "dopants": {"Bi": {"effective_coordination_number": 3.39, "oxygen_bond_angstrom": 2.192, "share_of_its_oxygens_on_Si": 0.64, "share_of_its_oxygens_on_Hf": 0.0}, "Ge": {"effective_coordination_number": 4.17, "oxygen_bond_angstrom": 1.781, "share_of_its_oxygens_on_Si": 0.36, "share_of_its_oxygens_on_Hf": 0.29}}, "Si_O_Si_bridges": 42, "oxygens_on_one_Si": 12, "O_O_bonds": 0}, "structure_from_the_learned_potentials": {"cell_angstrom": [10.5, 10.5, 30.0], "elements": "O O O O Si O O Si Si Si O O Si O O O O Si Si O O O O O Si Si O Si O O O O O Si Si Si O Si Si Si Si O O O O O O Si O O O O O O O O O O Si Si Si O O Si O O Si O O O Si O O O Hf O O Hf O O O Hf O O Hf O Hf Hf O O O O Hf Hf Hf O O O Hf Hf O O O O O O O Hf Hf Hf Hf O O Hf Hf O O O O Hf O O Hf Hf O Hf O Hf O O O Hf O O O O O O Hf O O O O O O O Ge O O Ge Bi Bi O O O O Bi O O Bi O O O O Ge Ge", "tags": "0100101111100111011011101001101010000000011100100110101000010000011011102121121212222122211211122112222222111111122211111211211212121212222212111111111111111111111111", "positions_angstrom": [[6.782, 2.084, 7.714], [6.06, 9.031, 14.842], [2.41, 1.189, 8.511], [6.141, 0.869, 5.474], [2.425, 6.34, 13.676], [6.708, 7.78, 6.742], [5.574, 10.404, 12.647], [0.14, 1.726, 11.428], [9.521, 6.164, 9.481], [5.044, 10.125, 14.192], [2.403, 4.114, 11.498], [4.824, 8.987, 5.595], [7.979, 6.825, 7.161], [4.423, 2.088, 12.097], [4.63, 6.103, 10.189], [8.219, 5.184, 13.11], [10.348, 5.186, 8.396], [2.486, 0.365, 9.914], [7.84, 6.341, 11.978], [9.706, 1.882, 8.116], [1.612, 1.295, 10.901], [2.508, 6.137, 17.146], [8.222, 5.877, 10.451], [5.014, 4.557, 7.911], [5.087, 0.772, 11.372], [10.426, 5.354, 6.78], [1.465, 5.712, 6.329], [0.89, 4.723, 11.587], [2.017, 9.346, 9.601], [2.702, 5.34, 8.606], [0.235, 5.922, 10.661], [10.083, 3.88, 6.224], [10.486, 3.371, 11.481], [9.359, 0.531, 8.951], [7.016, 2.098, 6.101], [4.957, 0.007, 6.202], [5.346, 5.989, 5.652], [6.513, 0.741, 8.571], [1.21, 9.049, 8.234], [5.143, 7.518, 6.262], [9.977, 2.309, 6.57], [3.529, 9.543, 14.209], [2.417, 1.911, 14.304], [8.79, 7.558, 12.527], [9.336, 6.486, 6.285], [7.905, 10.429, 8.589], [3.893, 0.055, 10.586], [2.366, 6.455, 7.479], [0.948, 1.643, 6.235], [10.481, 1.097, 12.886], [6.159, 1.045, 10.162], [7.331, 5.355, 7.35], [1.597, 7.514, 14.389], [8.602, 1.874, 5.761], [4.23, 3.48, 9.972], [1.222, 7.476, 8.025], [6.362, 3.542, 5.701], [3.753, 7.246, 7.125], [2.174, 0.802, 6.915], [4.789, 6.145, 11.804], [5.979, 4.816, 6.631], [10.334, 9.829, 8.51], [5.356, 10.391, 7.8], [4.13, 4.898, 9.227], [1.809, 9.721, 6.887], [3.475, 6.814, 12.489], [3.902, 3.492, 11.552], [3.577, 0.885, 6.095], [9.524, 1.016, 10.487], [4.842, 4.587, 12.322], [9.042, 2.57, 16.177], [8.545, 7.534, 8.48], [7.619, 5.638, 22.699], [9.425, 4.341, 20.592], [2.367, 6.757, 22.996], [2.384, 7.153, 20.852], [7.456, 1.893, 18.979], [9.369, 1.505, 22.997], [9.304, 9.545, 20.507], [7.617, 8.164, 22.507], [9.122, 1.248, 17.071], [4.117, 4.173, 24.096], [4.109, 2.917, 22.513], [5.868, 8.13, 24.459], [2.367, 1.508, 22.997], [9.228, 7.0, 20.848], [5.869, 6.756, 22.991], [4.117, 9.422, 24.094], [2.37, 5.323, 24.526], [2.345, 4.393, 20.643], [7.619, 7.148, 18.739], [0.614, 8.163, 22.51], [7.585, 8.449, 20.351], [2.49, 0.618, 18.96], [4.073, 3.236, 20.401], [5.871, 5.321, 24.52], [0.616, 2.914, 22.515], [5.831, 1.81, 20.929], [5.845, 0.595, 19.311], [5.869, 1.506, 22.996], [9.368, 2.878, 24.468], [2.365, 8.13, 24.465], [5.868, 0.07, 24.522], [2.369, 0.072, 24.524], [4.117, 0.391, 22.704], [7.617, 2.914, 22.512], [2.318, 1.804, 20.769], [9.312, 5.859, 19.23], [7.607, 3.249, 20.397], [0.671, 3.227, 20.465], [4.122, 8.526, 20.403], [4.066, 4.642, 18.828], [9.465, 1.791, 20.692], [0.618, 9.419, 24.094], [7.618, 9.418, 24.093], [9.369, 0.068, 24.524], [0.88, 2.218, 18.616], [0.687, 4.738, 18.799], [5.943, 7.012, 20.825], [9.198, 0.57, 18.975], [4.509, 3.422, 15.973], [7.618, 0.389, 22.706], [2.431, 5.977, 19.176], [5.81, 5.75, 19.181], [9.367, 8.127, 24.462], [0.623, 8.623, 20.342], [7.65, 6.509, 15.486], [7.62, 4.172, 24.092], [4.212, 1.902, 18.925], [9.367, 5.321, 24.522], [9.621, 3.912, 17.015], [0.618, 4.17, 24.099], [0.525, 7.19, 18.951], [5.867, 2.881, 24.464], [2.397, 9.643, 20.485], [0.618, 0.387, 22.704], [0.62, 5.636, 22.706], [2.367, 2.881, 24.469], [9.37, 6.755, 22.992], [4.109, 8.166, 22.51], [7.492, 9.882, 18.748], [4.117, 5.64, 22.705], [4.215, 9.897, 18.791], [4.212, 7.168, 18.954], [2.774, 0.838, 16.85], [5.824, 4.322, 20.64], [3.573, 1.89, 15.668], [1.081, 5.484, 13.056], [0.677, 10.15, 15.124], [0.784, 3.564, 17.451], [9.526, 6.581, 14.221], [6.421, 4.585, 14.905], [5.014, 1.006, 15.082], [3.369, 5.464, 14.651], [2.181, 3.612, 16.479], [7.637, 3.043, 15.573], [6.389, 7.832, 16.539], [6.258, 6.743, 12.121], [10.3, 2.478, 15.136], [2.283, 9.026, 15.795], [7.59, 4.698, 18.901], [5.34, 5.754, 16.691], [5.883, 9.601, 20.717], [0.598, 10.144, 18.813], [3.546, 4.96, 16.372], [0.798, 1.224, 14.414]]}, "structure_after_r2SCAN": {"cell_angstrom": [10.5, 10.5, 30.0], "elements": "O O O O Si O O Si Si Si O O Si O O O O Si Si O O O O O Si Si O Si O O O O O Si Si Si O Si Si Si Si O O O O O O Si O O O O O O O O O O Si Si Si O O Si O O Si O O O Si O O O Hf O O Hf O O O Hf O O Hf O Hf Hf O O O O Hf Hf Hf O O O Hf Hf O O O O O O O Hf Hf Hf Hf O O Hf Hf O O O O Hf O O Hf Hf O Hf O Hf O O O Hf O O O O O O Hf O O O O O O O Ge O O Ge Bi Bi O O O O Bi O O Bi O O O O Ge Ge", "tags": "0100101111100111011011101001101010000000011100100110101000010000011011102121121212222122211211122112222222111111122211111211211212121212222212111111111111111111111111", "positions_angstrom": [[6.782, 2.084, 7.714], [6.146, 9.305, 14.812], [2.41, 1.189, 8.511], [6.141, 0.869, 5.474], [2.372, 6.523, 13.586], [6.708, 7.78, 6.742], [5.615, 10.538, 12.619], [0.111, 1.794, 11.398], [9.493, 6.179, 9.462], [5.066, 10.324, 14.156], [2.368, 4.201, 11.502], [4.824, 8.987, 5.595], [7.979, 6.825, 7.161], [4.384, 2.159, 12.101], [4.643, 6.125, 10.143], [8.2, 5.354, 13.107], [10.348, 5.186, 8.396], [2.465, 0.386, 9.924], [7.796, 6.44, 11.917], [9.706, 1.882, 8.116], [1.578, 1.339, 10.874], [2.51, 6.497, 17.044], [8.185, 5.887, 10.422], [5.014, 4.557, 7.911], [5.068, 0.864, 11.352], [10.426, 5.354, 6.78], [1.465, 5.712, 6.329], [0.854, 4.804, 11.575], [2.022, 9.36, 9.597], [2.702, 5.34, 8.606], [0.198, 5.996, 10.639], [10.083, 3.88, 6.224], [10.464, 3.443, 11.438], [9.359, 0.531, 8.951], [7.016, 2.098, 6.101], [4.957, 0.007, 6.202], [5.346, 5.989, 5.652], [6.513, 0.741, 8.571], [1.21, 9.049, 8.234], [5.143, 7.518, 6.262], [9.977, 2.309, 6.57], [3.582, 9.665, 14.177], [2.37, 2.122, 14.239], [8.723, 7.704, 12.381], [9.336, 6.486, 6.285], [7.905, 10.429, 8.589], [3.87, 0.111, 10.61], [2.366, 6.455, 7.479], [0.948, 1.643, 6.235], [10.448, 1.188, 12.86], [6.131, 1.104, 10.132], [7.331, 5.355, 7.35], [1.56, 7.731, 14.27], [8.602, 1.874, 5.761], [4.195, 3.502, 9.996], [1.222, 7.476, 8.025], [6.362, 3.542, 5.701], [3.753, 7.246, 7.125], [2.174, 0.802, 6.915], [4.746, 6.226, 11.756], [5.979, 4.816, 6.631], [10.334, 9.829, 8.51], [5.356, 10.391, 7.8], [4.13, 4.898, 9.227], [1.809, 9.721, 6.887], [3.418, 6.93, 12.37], [3.855, 3.562, 11.573], [3.577, 0.885, 6.095], [9.501, 1.048, 10.476], [4.787, 4.68, 12.32], [9.006, 2.79, 16.08], [8.545, 7.534, 8.48], [7.579, 6.165, 22.634], [9.392, 4.835, 20.548], [2.327, 7.284, 22.931], [2.345, 7.626, 20.763], [7.45, 2.338, 18.921], [9.329, 2.033, 22.932], [9.274, 10.025, 20.466], [7.577, 8.692, 22.442], [9.084, 1.487, 16.999], [4.077, 4.701, 24.031], [4.069, 3.444, 22.448], [5.828, 8.657, 24.394], [2.327, 2.036, 22.932], [9.218, 7.508, 20.788], [5.829, 7.283, 22.926], [4.077, 9.95, 24.029], [2.33, 5.85, 24.46], [2.284, 4.876, 20.542], [7.612, 7.594, 18.691], [0.574, 8.691, 22.444], [7.55, 8.926, 20.295], [2.459, 1.038, 18.901], [4.024, 3.683, 20.329], [5.831, 5.849, 24.454], [0.576, 3.442, 22.45], [5.798, 2.303, 20.849], [5.818, 1.041, 19.256], [5.829, 2.034, 22.93], [9.328, 3.406, 24.402], [2.325, 8.658, 24.4], [5.828, 0.598, 24.457], [2.329, 0.6, 24.458], [4.077, 0.919, 22.638], [7.577, 3.441, 22.446], [2.276, 2.29, 20.712], [9.276, 6.334, 19.192], [7.577, 3.71, 20.329], [0.623, 3.694, 20.398], [4.102, 8.97, 20.324], [4.031, 5.054, 18.756], [9.422, 2.284, 20.645], [0.578, 9.946, 24.029], [7.578, 9.946, 24.027], [9.329, 0.596, 24.459], [0.818, 2.624, 18.573], [0.602, 5.166, 18.675], [5.898, 7.499, 20.747], [9.171, 1.004, 18.946], [4.444, 3.666, 15.891], [7.578, 0.916, 22.64], [2.383, 6.416, 19.084], [5.769, 6.172, 19.136], [9.327, 8.655, 24.397], [0.598, 9.076, 20.276], [7.655, 6.759, 15.436], [7.58, 4.7, 24.027], [4.159, 2.331, 18.869], [9.327, 5.849, 24.456], [9.549, 4.156, 16.884], [0.578, 4.698, 24.033], [0.502, 7.627, 18.878], [5.827, 3.409, 24.398], [2.383, 10.11, 20.43], [0.578, 0.915, 22.639], [0.58, 6.164, 22.64], [2.327, 3.408, 24.404], [9.33, 7.282, 22.927], [4.069, 8.694, 22.444], [7.457, 10.318, 18.714], [4.077, 6.167, 22.639], [4.205, 10.32, 18.728], [4.173, 7.586, 18.875], [2.732, 1.137, 16.797], [5.776, 4.793, 20.584], [3.545, 2.124, 15.585], [1.038, 5.624, 13.018], [0.666, 10.335, 15.102], [0.706, 3.943, 17.381], [9.486, 6.839, 14.13], [6.409, 4.808, 14.86], [4.969, 1.229, 14.999], [3.339, 5.706, 14.584], [2.101, 3.966, 16.412], [7.582, 3.223, 15.483], [6.368, 8.069, 16.467], [6.21, 6.828, 12.083], [10.251, 2.681, 15.029], [2.275, 9.187, 15.722], [7.561, 5.142, 18.841], [5.304, 6.009, 16.607], [5.846, 10.084, 20.679], [0.572, 10.555, 18.773], [3.504, 5.235, 16.312], [0.759, 1.407, 14.382]]}, "run_times": ["melt and quench of 2 cells with the learned potential PET-MAD, 64 runs (166 atoms): 2,166 to 7,622 s each on 4 vCPUs (AMD EPYC, Intel Xeon).", "r²SCAN relaxation, 128 runs (166 atoms): 136 to 1,329 s each on 16 vCPUs (AMD EPYC, Intel Xeon).", "HSE06 single point, 4 runs (166 atoms): 404 to 640 s each on 16 vCPUs (AMD EPYC, Intel Xeon)."]}